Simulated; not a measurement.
{"film": "amorphous InGaZnO₄ (cooled at 270 K/ps)", "defect": "one H in an oxygen vacancy", "series": "Single H atoms in oxygen vacancies in amorphous InGaZnO₄ (cooled at 270 K/ps), from site to site", "method": "Plane-wave PAW DFT in our DFT code, at the one k-point (¼, ¼, ¼) and at the film's own fixed lattice. r²SCAN found the structures, with the middle of a smooth cutoff at 330 eV in the searches and then at 540 eV. HSE06, DD-PBE0 and HISS are single points at those structures, at 510 eV. DD-PBE0 has 1/ε∞ = 0.279 of exact exchange, by the film's calculated ε∞, and HISS is a double range-separated hybrid. An even number of electrons was relaxed without spin, and then tested for a lower magnetic state in r²SCAN, but in the hybrids only at saddles with a narrow gap. \"HSE06, relaxed\" is no single point, but has each structure converged again in HSE06. At each charge DFT relaxed starting structures about the site, and for a full shell that stayed there a learned potential proposed more. The lowest form at the site was taken, which needn't be the lowest in the cell. Where hops were searched, it then settled, step by step, into any lower minimum that it reaches with its electrons kept, either over less than 0.2 eV or, if that minimum is no hop away, by a way no higher than its lowest hop. Values are for the settled form unless they say otherwise. Only forms with the H on metal were searched, and a hydroxyl beside trapped electrons may lie lower. Further electrons count as the defect's if a metal within 4.2 Å of the H has a good share of them, so their trap may be a new bond beside it. Some starts at −1 moved metals or an O by 1 to 3 Å to make room for one, and how fast such a form arises is unknown. The learned potential followed up only the first round of those starts, and only where that gave a new or lower form. A formation energy has the Fermi level at the conduction edge, counts O from ½O₂ and H from ½H₂ at rest, and has Kumagai and Oba's correction for a charge's images. A level (q/q′) is the Fermi level at which those charges tie. Levels are counted from the same method's conduction edge in the perfect cell, with its atoms at rest, so a negative one is in the gap and a positive one in the band. That edge is at Γ, from a 2×2×2 mesh. Electrons that spread over more than a quarter of the atoms are the band's, and give no value. Atoms' shares and charges, lengths and harmonic wavenumbers are r²SCAN's. A free energy adds the ideal gas and three modes for each atom that comes or goes, and no other change in the film's vibrations or edges. To see whether the glass itself had relaxed, each full shell's form was undone, with any missing O put back in the best of up to 25 holes. A form one hop away wasn't, and may include such a gain. It's the end of one of the lowest few hops, and others may end lower. In, Ga and Zn count as bonded to O within 2.65, 2.35 and 2.5 Å, and to H within 2.45, 2.2 and 2.25. A bond to O is broken or made if it passes that by 0.15 Å on both sides. Coordinates are in Å from the O, the vacant site, the H or the middle of two H.", "film's_making": "The film is modelled by 8 cubic, periodic and stoichiometric cells of 168 atoms, with no surface and no hydrogen of their own. A learned potential cooled each from a melt, at 270 K/ps from 1,900 to 700 K, at no pressure. r²SCAN relaxed the cells to zero pressure, though a cube keeps a shear stress of about 1 GPa, and aged them: it put a vacancy (neutral, and +2) or a proton at each O, or a hydride beside each metal atom, relaxed, undid that and relaxed again, and kept any form that was over 0.04 eV lower with no O–O or metal–metal bond. A wider search can still find lower ones. A sputtered or ALD film isn't made so, and its structure may differ.", "known_errors": "At 34 sites r²SCAN's search was repeated with twice the effort and another seed. Of their 60 forms, 49 kept their energy within 0.05 eV. Seven came out lower, by up to 0.4 eV (about 30% of r²SCAN's gap), and four higher, by up to 0.75. Forms in five compositions were relaxed again in cells eight times as large, in r²SCAN at the lower cutoff and with no new search. Some bare vacancies then gave their electrons to the band, and fell by 0.4 to 1.5 eV (30% of r²SCAN's gap or more), so the small cell can hold forms that a film wouldn't. They were all three neutral ones whose filled level lay within 0.3 eV of the conduction edge, three of 13 from there to 0.7, and seven of nine at +1 within 0.6, but none of 13 deeper forms. With electrons kept at the defect, 39 levels moved by 0.05 eV (root mean square; 4% of that gap), and 81 formation energies by 0.06, but 20 others, in which more than five atoms move over 0.5 Å, by 0.18 (15%). At the same structures, 16 r²SCAN levels differed in VASP by 0.04 eV, and 40 formation energies by 0.07 (root mean squares; 3 and 5% of the gap). From each method's conduction edge, 29 levels lay on average 0.57 eV higher in r²SCAN than in the RPA with G₀W₀'s edge, and 0.40 higher in HSE06 (19 and 14% of G₀W₀'s gap). DD-PBE0's and HISS's differed from the RPA's by 2 and 5% of it (root mean squares), though their gaps are 17% wider. Those tests were made before starts that rearrange the film were added at −1. With about twice the starts, that form's energy then stayed within 0.05 eV at 11 of 16 sites, fell at two, by up to 0.7 eV (about half of r²SCAN's gap), and rose at three, by up to 0.5. In cells eight times as large, 20 forms with two electrons trapped beside one H were relaxed again too. Five of the nine whose filled level lay over r²SCAN's conduction edge or within 0.3 eV of it gave them to the band, but none of 11 deeper ones. With their electrons kept, their levels moved by 0.05 eV (root mean square; 3% of r²SCAN's gap). ", "lab_check": "We found no measured thermodynamic level or formation energy of this defect in an amorphous film, so those and their trends with composition are unchecked. In crystalline ZnO, r²SCAN makes H on an O site a shallow donor, as is observed. Five of hydrogen's harmonic wavenumbers in crystalline ZnO and In₂O₃ were 5.3% from measured ones in r²SCAN (root mean square, with the stretches' anharmonicity taken out), which just misses our bar of 5%. This defect's two were 8% low and 5% high. HSE06's gap of amorphous InGaZnO₄ is 21% under measured ones, and DD-PBE0's and HISS's are 8 to 9% over.", "cell": {"atoms": "In24 Ga24 Zn24 O96", "side_Å": 13.05, "film's_density_g/cm³": 5.75}, "site": "cell 2, site 146 (InGaZn2), an O that was chosen at random, apart from its cell's others", "that_O_in_the_perfect_film": {"its_metals_(and_how_many_O_each_has)": "Ga at 1.84 Å (4 O), Zn at 1.98 Å (4 O), Zn at 2.15 Å (4 O), In at 2.20 Å (5 O)", "Bader_charge_e": -1.29, "electron's_potential_energy_over_the_mean_at_O_eV": -0.36, "atoms_within_3.5_Å_xyz": "O 0.00 0.00 0.00; Ga -1.14 0.29 1.42; Zn -1.02 -0.81 -1.49; Zn 1.98 -0.84 0.04; In 0.83 1.72 -1.09; O -1.31 1.18 -1.99; O 2.36 0.40 -1.39; O -2.79 0.47 0.47; O -1.28 -1.25 2.34; O 2.44 -0.19 1.73; O 1.31 2.73 0.70; O -1.37 1.82 2.44; Ga -2.71 1.75 -0.89; O 2.04 -2.57 -0.71; O -2.13 -2.36 -1.43"}, "cell's_gap_eV": {"r²SCAN": 1.41, "HSE06": 2.52, "DD-PBE0": 3.5, "HISS": 3.42, "HSE06, relaxed": 2.54}, "calculated_static_permittivity_in_the_correction": 12.3, "charges": [{"charge": "+1", "starting_structures": "28", "hydrogen_is": "H on metal", "hydrogen": [{"nearest_O_Å": 2.735, "its_metals": "Ga at 1.57 Å (3 O)", "Bader_charge_e": -0.42}], "from_the_chosen_site_Å": 0.51, "film's_change": {"furthest_move": "In by 0.69 Å", "move_over_0.5_Å": "1 In", "bonds_broken": "1 In–O and 1 Zn–O", "bonds_made": "1 In–O, 1 Ga–O and 1 Zn–O"}, "atoms_within_3.5_Å_xyz": "H 0.00 0.00 0.00; Ga -1.11 -0.02 1.10; In 1.46 1.57 -1.63; Zn 2.34 -1.35 -0.27; O -1.32 0.77 -2.27; O -2.77 0.07 0.15; Zn -1.34 -1.10 -2.18; O -1.22 -1.58 2.03; O 1.53 2.41 0.25; O 2.45 -0.58 1.38; O 2.35 -0.21 -1.80; O -1.47 1.45 2.19; Ga -2.71 1.37 -1.19", "H's_wavenumbers_cm⁻¹": [1854, 663, 558], "formation_energy_eV": {"r²SCAN": 3.53, "HSE06": 3.66, "DD-PBE0": 4.11, "HISS": 4.36, "HSE06, relaxed": 3.66}, "of_which_the_images'_correction_in_r²SCAN_eV": 0.12, "a_lower_form_one_hop_away": {"hop": "from H on metal to a hydroxyl", "barrier_in_r²SCAN_eV": 0.96, "formation_energy_eV": {"r²SCAN": 3.09, "HSE06": 3.18, "DD-PBE0": 3.69, "HISS": 4.18}}, "to_add_for_a_free_energy_eV": {"for its O, against 0.2 bar of O₂": {"100 °C": -0.4}, "for its H, against 0.05 bar of H₂": {"100 °C": 0.3}, "note": "Those two gases can't be in equilibrium together. In H₂, water sets a far lower potential for O, which wasn't calculated."}}, {"charge": "0", "starting_structures": "11, of which 4 gave electrons to the conduction band and 3 trapped their charge elsewhere in the film", "hydrogen_is": "H on metal", "hydrogen": [{"nearest_O_Å": 2.762, "its_metals": "Ga at 1.56 Å (3 O)", "Bader_charge_e": -0.41}], "trapped_electrons": {"of_the_highest_filled_level": "In with 3 O has 34% (and gains 0.56 e), Zn with 4 O has 5% (and gains 0.06 e)", "closest_of_those_metals": "In–Zn at 3.12 Å, against 3.53 in the perfect film"}, "from_the_chosen_site_Å": 0.49, "film's_change": {"furthest_move": "O by 1.83 Å", "move_over_0.5_Å": "1 O, 1 In and 1 Zn", "bonds_broken": "2 In–O and 1 Zn–O", "bonds_made": "2 In–O, 1 Ga–O and 1 Zn–O"}, "trapped_electrons'_Kohn–Sham_level_eV": {"r²SCAN": -0.74, "HSE06": -1.39, "DD-PBE0": -2.29, "HISS": -1.99, "HSE06, relaxed": -1.38}, "formation_energy_eV": {"r²SCAN": 4.27, "HSE06": 4.21, "DD-PBE0": 4.26, "HISS": 4.62, "HSE06, relaxed": 4.21}}, {"charge": "−1", "starting_structures": "74, of which 42 gave electrons to the conduction band, 4 went to another place or bonding and 2 trapped their charge elsewhere in the film", "hydrogen_is": "H on metal", "hydrogen": [{"nearest_O_Å": 2.79, "its_metals": "Ga at 1.55 Å (3 O)", "Bader_charge_e": -0.4}], "trapped_electrons": {"of_the_highest_filled_level": "In with 3 O has 30% (and gains 0.90 e), Zn with 4 O has 7% (and gains 0.12 e)", "closest_of_those_metals": "In–Zn at 2.87 Å, against 3.53 in the perfect film"}, "from_the_chosen_site_Å": 0.49, "film's_change": {"furthest_move": "O by 1.92 Å", "move_over_0.5_Å": "1 O, 1 In and 2 Zn", "bonds_broken": "2 In–O and 1 Zn–O", "bonds_made": "2 In–O, 1 Ga–O and 1 Zn–O"}, "atoms_within_3.5_Å_xyz": "H 0.00 0.00 0.00; Ga -1.10 -0.01 1.09; Zn 2.34 -1.20 -0.34; O -2.78 0.11 0.19; O -1.21 -1.56 2.04; O -1.49 0.69 -2.33; O 2.45 -0.54 1.37; Zn -1.34 -1.14 -2.27; O 1.57 2.41 0.00; In 1.34 1.71 -2.04; O -1.44 1.47 2.20; O 2.46 -0.02 -1.78; Ga -2.74 1.37 -1.18; In 2.74 1.53 1.49", "H's_wavenumbers_cm⁻¹": [1926, 649, 549], "trapped_electrons'_Kohn–Sham_level_eV": {"r²SCAN": -0.22, "HSE06": -0.78, "DD-PBE0": -1.63, "HISS": -1.21, "HSE06, relaxed": -0.87}, "formation_energy_eV": {"r²SCAN": 4.21, "HSE06": 3.86, "DD-PBE0": 3.5, "HISS": 3.98, "HSE06, relaxed": 3.82}, "of_which_the_images'_correction_in_r²SCAN_eV": 0.07, "to_add_for_a_free_energy_eV": {"for its O, against 0.2 bar of O₂": {"100 °C": -0.4}, "for its H, against 0.05 bar of H₂": {"100 °C": 0.31}, "note": "Those two gases can't be in equilibrium together. In H₂, water sets a far lower potential for O, which wasn't calculated."}}], "level_(+1/−1)_from_the_conduction_edge_eV": {"r²SCAN": 0.34, "HSE06": 0.1, "DD-PBE0": -0.31, "HISS": -0.19, "HSE06, relaxed": 0.08}, "that_level_with_the_lower_forms_one_hop_away_eV": {"r²SCAN": 0.56, "HSE06": 0.34, "DD-PBE0": -0.1, "HISS": -0.1}, "stable_charge_at_the_conduction_edge,_before_any_hop": {"r²SCAN": "+1", "HSE06": "+1", "DD-PBE0": "−1", "HISS": "−1", "HSE06, relaxed": "+1"}, "those_methods_agree_on_it": false, "formation_energy_of_this_site's_vacancy_with_no_H,_before_any_settling_elsewhere,_by_charge_eV": {"+2": {"r²SCAN": 4.24, "HSE06": 4.63, "DD-PBE0": 5.58, "HISS": 6.0, "HSE06, relaxed": 4.67}, "0": {"r²SCAN": 4.0, "HSE06": 3.84, "DD-PBE0": 3.91, "HISS": 4.32, "HSE06, relaxed": 3.83}}, "energy_of_filling_it_from_H₂,_for_each_H,_with_electrons_at_the_conduction_edge_eV": {"from charge 0 to +1": {"r²SCAN": -0.47, "HSE06": -0.18, "DD-PBE0": 0.2, "HISS": 0.05, "HSE06, relaxed": -0.17}, "from charge +2 to +1": {"r²SCAN": -0.71, "HSE06": -0.98, "DD-PBE0": -1.46, "HISS": -1.63, "HSE06, relaxed": -1.01}}, "notes": ["At charge −1, in r²SCAN, the highest filled level lies over the conduction edge or within 0.3 eV of it, so in a larger cell the band may take its electrons."], "note_on_the_runs": "A run of rough relaxations has up to four, with the time of all and the steps of the longest.", "run_times": ["rough r²SCAN relaxations of a search, in our DFT code, 14 runs (168 atoms): 31 to 451 s each on 8 vCPUs (AMD EPYC).", "relaxations with a learned potential, and not DFT, 2 runs (168 atoms): 5 to 9 s each on one shared H100.", "rough r²SCAN relaxations of a search, in our DFT code, 34 runs (168 atoms): 148 to 2,723 s each on 4 vCPUs (AMD EPYC, Intel Xeon).", "r²SCAN relaxation and single point, in our DFT code, 6 runs (168 atoms): 167 to 582 s each on 8 vCPUs (AMD EPYC, Intel Xeon).", "single points in HSE06, DD-PBE0, HISS, with the search for lower states, in our DFT code, 2 runs (168 atoms): 40 to 43 s each on one H200.", "HSE06 relaxation and single point, in our DFT code, 2 runs (168 atoms): 22 to 25 s each on one H200.", "r²SCAN force constants by finite differences, in our DFT code, 3 runs (168 atoms): 221 to 556 s each on 8 vCPUs (AMD EPYC, Intel Xeon).", "single points in HSE06, DD-PBE0, HISS, with the search for lower states, in our DFT code, 2 runs (168 atoms): 42 to 102 s each on one H100.", "HSE06 relaxation and single point, in our DFT code, 2 runs (168 atoms): 31 to 61 s each on one H100.", "the molecule O₂ in each method, in our DFT code (2 atoms): 69 s on one H200.", "the molecule H₂ in each method, in our DFT code (2 atoms): 52 s on one H200.", "single points in r²SCAN, HSE06, DD-PBE0, HISS, with the search for lower states, in our DFT code (168 atoms): 123 s on one H200.", "single points in HSE06, with the search for lower states, in our DFT code (168 atoms): 35 s on one H200."]}